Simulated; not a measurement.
{"series": "The resistance of grain boundaries in CoAl (CsCl type): the misorientation of the (113) twin, on other planes through [1-10]", "what_changes": "the plane's inclination to (113). A member keeps its usual name, which may be another description of the same boundary.", "about": "These values are gathered from the members' own records, and the series may have further members that aren't given here. A pair of members is compared in the methods that have both. The methods disagree on it if two put it in opposite orders, each by more than any stated margin, and it's otherwise too close to tell if one is within that margin. Signs are counted likewise. A percentage is null where the mean size is within the margin. Agreement between methods doesn't show that they're right.", "quantities": [{"quantity": "the specific resistance at 300 K, in fΩ m²", "methods_and_checks": [{"for": ["Σ11 (113)[1-10] symmetric tilt boundary, at 0.0°", "Σ11 (332)[1-10] symmetric tilt boundary, at 90.0°"], "about": "The resistance leaves out the perfect crystals' ballistic one. We found no usable measurement of the resistance of a boundary or fault in such a compound. On elemental metals' clean boundaries this method missed its lab check, as in earlier studies, since real polycrystals resisted up to several times as much."}, {"for": ["Σ11 (441)/(-2-25)[1-10] asymmetric tilt boundary, at 54.7°"], "about": "The resistance leaves out the perfect crystals' ballistic one. We found no usable measurement of the resistance of a boundary or fault in such a compound. On elemental metals' clean boundaries this method missed its lab check, as in earlier studies, since real polycrystals resisted up to several times as much."}], "members": [{"member": "Σ11 (113)[1-10] symmetric tilt boundary, at 0.0°"}, {"member": "Σ11 (441)/(-2-25)[1-10] asymmetric tilt boundary, at 54.7°"}, {"member": "Σ11 (332)[1-10] symmetric tilt boundary, at 90.0°"}]}]}